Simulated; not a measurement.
{"formula": "KHgScF6", "space_group": "P-31c", "property": "electric field gradients and quadrupole couplings", "method": {"name": "r²SCAN", "program": "dft", "known_error": "These runs use's own PAW data, which differ from the ground state's."}, "notes": ["The gradients are for atoms at rest. Vzz is the tensor's principal value of largest size. A coupling is the size of eQVzz/h, for the isotope's tabulated quadrupole moment Q (Stone, IAEA, INDC(NDS)-0833, 2021).", "Spin–orbit coupling is left out, which can move the gradients at and beside Hg. In our tests it moved some heavy elements' by next to nothing, and Bi's in Bi₂Se₃ by over half.", "We haven't compared a gradient at Hg with measurement, so the known error doesn't cover it.", "The remaining notes are on the crystal's structure and ground state.", "The gap of a halide in r²SCAN is typically 25 to 35% too narrow, by our tests.", "With spin–orbit coupling a gap in r²SCAN is usually too narrow, so it needn't be nearer the real one than the gap without."], "structure": {"cell": {"a": 5.888, "c": 10.543}, "sites": [["K", "2b", 0, 0, 0], ["Hg", "2c", "1/3", "2/3", 0.25], ["Sc", "2d", "2/3", "1/3", 0.25], ["F", "12i", 0.0361, 0.3897, 0.6446]], "relaxed_in": "r²SCAN", "starting_structure": "a calculated one from the Alexandria database"}, "values": {"sites": {"K": {"Vzz_1e21_V_per_m2": 0.28, "asymmetry": 0.0, "isotope": "39K", "quadrupole_coupling_size_MHz": 0.413, "highest_NQR_line_MHz": 0.207}, "Hg": {"Vzz_1e21_V_per_m2": 12.7, "asymmetry": 0.0, "Vzz_axis": "along c", "isotope": "201Hg", "quadrupole_coupling_size_MHz": 119, "highest_NQR_line_MHz": 59.4}, "Sc": {"Vzz_1e21_V_per_m2": 1.47, "asymmetry": 0.0, "isotope": "45Sc", "quadrupole_coupling_size_MHz": 7.85, "highest_NQR_line_MHz": 1.68}, "F": {"Vzz_1e21_V_per_m2": 5.1, "asymmetry": 0.68}}}, "ground_state": {"method": "r²SCAN", "program": "dft", "energy_above_hull_meV_per_atom": 54, "magnetic_order": "none"}, "run_times": {"this_property": ["r²SCAN single point with electric field gradients (18 atoms, 150 k-points): 30 s on 4 vCPUs (Intel Xeon)."]}}